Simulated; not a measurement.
{"formula": "Mn4Co8Ge3Si", "space_group": "R-3m", "property": "magnetic ground state among collinear orders", "method": {"name": "r²SCAN", "program": "dft", "known_error": "On metals of V to Ni other than oxides and halides in our tests, it told rightly whether a magnet has a net moment or is an antiferromagnet in 82 of 96, made strong magnets' net moments 14% too large on average, and gave moments to 13 of 22 that have no magnetic order. Its competing phases and elements may have used any of our builds. Put on one zero, their energies agreed within 0.13 meV per atom in nine of ten, but about one magnetic run in fifty ended in another state."}, "notes": ["The moments are spins alone, and a site's is that within a sphere whose radius is about 0.4 of its atom's shortest bond.", "A label such as Mn1 counts that element's sites, in the structure's order.", "The polarisation is averaged over about 0.1 eV.", "Moments that are too large can reverse the polarisation's sign, as they do in iron.", "r²SCAN puts the magnetic metals Cr, Fe and Co too low in energy beside many of their compounds, so one that has been made can seem unstable, most of all where that element is among its competing phases.", "In our tests r²SCAN made most magnetic metals' net moments too large, a few by over half. A weak moment can be several times too large, and even a large one may not be real."], "caution": "Some of these results are doubtful; see the notes after them.", "structure": {"cell": {"a": 4.001, "c": 39.226}, "sites": [["Mn", "6c", 0, 0, 0.1257], ["Mn", "6c", 0, 0, 0.3754], ["Co", "6c", 0, 0, 0.063], ["Co", "6c", 0, 0, 0.1867], ["Co", "6c", 0, 0, 0.3124], ["Co", "6c", 0, 0, 0.4388], ["Ge", "3a", 0, 0, 0], ["Ge", "6c", 0, 0, 0.2496], ["Si", "3b", 0, 0, 0.5]], "relaxed_in": "r²SCAN", "starting_structure": "a guess, made by putting other elements into another crystal's structure, and relaxing or resizing it with learned potentials"}, "values": {"magnetic_order": "ferromagnetic", "kind_of_order_is_decided_in_this_method": true, "net_moment_μB_per_formula_unit": 20.04, "magnetisation_T": 1.29, "site_moments_μB": {"Mn1": 3.1, "Mn2": 3.18, "Co1": 1.04, "Co2": 1.06, "Co3": 1.05, "Co4": 1.05, "Ge1": -0.04, "Ge2": -0.05, "Si": -0.07}, "spin_polarisation_at_fermi_level_percent": 89, "list_of_orders": [{"order": "parallel spins", "energy_meV_per_magnetic_atom": 0}, {"order": "spins opposed in none of the Co2–Mn1 pairs at 2.39 Å, none of the Co4–Mn1 pairs at 2.44 Å, 1/4 of the Co3–Mn2 pairs at 2.46 Å and none of the Co1–Mn1 pairs at 2.46 Å", "energy_meV_per_magnetic_atom": 39}, {"order": "spins opposed in all of the Co2–Mn1 pairs at 2.39 Å, none of the Co4–Mn1 pairs at 2.44 Å, none of the Co3–Mn2 pairs at 2.46 Å and none of the Co1–Mn1 pairs at 2.46 Å", "energy_meV_per_magnetic_atom": 40}]}, "ground_state": {"method": "r²SCAN", "program": "dft", "energy_above_hull_meV_per_atom": 1}, "notes_on_the_results": {"notes": ["By their coarse meshes of k-points, the list's energies can be several meV off.", "This is the lowest state found from 47 collinear starts. The list's distances and energies, per Mn or Co atom, are from rougher runs with fewer k-points, on the structure relaxed from parallel spins. With the two compared states relaxed and with the full k-points, the best other state of short period (spins opposed in none of the Co2–Mn1 pairs at 2.39 Å, none of Co4–Mn1 at 2.44 Å, none of Co3–Mn2 at 2.46 Å and all of Co1–Mn1 at 2.46 Å) lies 77 meV per Mn or Co atom higher. An order that turns over less often, as with two layers up and two down, or unevenly, as with one spin in four, lies closer to parallel spins, at +34 meV per Mn or Co atom with the full k-points, but isn't counted as the best other state. At least one more order whose period is longer than the shortest in its direction lies closer too, and isn't counted either. The list leaves out further states, from +87 up.", "It isn't a half-metal: the minority spin has a gap of 1.37 eV, but the Fermi level lies 0.05 eV below it."]}}